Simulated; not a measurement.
{"formula": "BaCu4TiO(PO4)4", "space_group": "P42_12", "property": "Bader charges", "method": {"name": "r²SCAN+U (U = 3 eV on Cu and 1.4 eV on Ti), with Bader's analysis of the density", "program": "our DFT code", "known_error": "In our tests on over 100 crystals, our DFT code's and VASP's mean charges of an element differed by 0.01 e in the median, and by about 0.3 e at most, in perchlorates, where our DFT code's match a calculation with all the electrons."}, "notes": ["Sites are numbered by element in the order of the structure's list, and are given only where an element's atoms differ by 0.05 e or more.", "A Bader charge is not an oxidation state: in a salt it's usually smaller, and in an alloy it also counts how the atoms share the space.", "Our own script averages the atoms' charges, and gives any maximum of the density on a bond between two like atoms of a non-metal or metalloid to those atoms.", "The remaining notes are on the crystal's structure and ground state.", "In our tests on ten oxides and oxychlorides of divalent Cu, the gap in r²SCAN with a U missed measured ones by 0.4 eV on average, and was from 1.0 too narrow to 0.4 too wide.", "r²SCAN+U can choose the wrong magnetic order, or give one to a crystal that really has none."], "caution": "The crystal's structure or ground state is in some doubt; see the notes after the results.", "structure": {"cell": {"a": 9.608, "c": 7.143}, "sites": [["Ba", "2a", 0, 0, 0], ["Cu", "8g", 0.0136, 0.2698, 0.4012], ["Ti", "2c", 0, 0.5, 0.9809], ["P", "8g", 0.1906, 0.7203, 0.7392], ["O", "2c", 0, 0.5, 0.22], ["O", "8g", 0.1078, 0.665, 0.9066], ["O", "8g", 0.1228, 0.8381, 0.2693], ["O", "8g", 0.1345, 0.6515, 0.5553], ["O", "8g", 0.1549, 0.1825, 0.2446]], "relaxed_in": "r²SCAN+U (U = 3 eV on Cu and 1.4 eV on Ti)", "starting_structure": "a measured one from the Crystallography Open Database"}, "values": {"mean_charges_e": {"Ba": 1.74, "Cu": 1.3, "Ti": 2.37, "P": 3.88, "O": -1.46}, "charges_of_unlike_sites_e": {"O1": -1.1, "O2": -1.5, "O3": -1.49, "O4": -1.45, "O5": -1.49}, "mean_basin_volumes_Å3": {"Ba": 24.4, "Cu": 10.8, "Ti": 7.8, "P": 2.7, "O": 14.2}}, "ground_state": {"method": "r²SCAN+U", "program": "our DFT code", "energy_above_hull_meV_per_atom": 0, "magnetic_order": "antiferromagnetic"}, "notes_on_the_results": {"notes": ["The remaining notes are on the crystal's structure and ground state.", "In rougher runs, whose k-points may differ, another magnetic order has nearly the lowest one's energy, and a gap in r²SCAN+U that is about 0.4 eV narrower."]}, "run_times": {"this_property": ["Our DFT code, r²SCAN+U single point with Bader charges (54 atoms, 72 k-points, spin-polarised): 5.4 min on 16 vCPUs (AMD EPYC)."]}}